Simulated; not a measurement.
{"material": "amorphous Zr₄₅Si₂₉Ti₂₀Mo₆", "nominal_atomic_percent": {"Mo": 6.0, "Si": 29.0, "Ti": 20.0, "Zr": 45.0}, "how_its_cells_were_made": "The learned potential PET-MAD-S 1.6 cooled 6 melts of about 100 atoms (starting temperature 2400 to 2600 K) at 27 to 28 K/ps, with its pressure corrected to DFT's, to 45% of their starting temperature, and then to 300 K in a few ps. VASP, in r²SCAN at one k-point, without spin, then relaxed each glass's atoms and volume at 0 K. So fast a quench leaves more disorder than a real glass has, and the composition may really crystallise or unmix.", "cell": "Number 1 of 6. One cell's values scatter about the glass's.", "atoms_in_the_cell": {"Mo": 6, "Si": 29, "Ti": 20, "Zr": 45}, "structure": {"method": "A learned potential's quench, relaxed in r²SCAN by VASP.", "cubic_cell_side_angstrom": 12.325, "positions_angstrom": {"Mo": [[6.37, 2.87, 4.04], [7.74, 9.35, 6.78], [2.16, 7.19, 1.02], [5.99, 12.11, 7.42], [11.1, 4.0, 4.13], [10.85, 1.33, 3.7]], "Si": [[3.34, 3.37, 11.46], [5.67, 6.44, 3.49], [1.15, 10.38, 8.11], [6.93, 0.72, 5.3], [8.43, 2.44, 0.34], [5.46, 9.7, 7.7], [6.76, 9.57, 11.63], [9.57, 12.14, 10.22], [10.94, 9.26, 4.91], [2.83, 9.67, 1.15], [11.08, 0.69, 6.27], [6.24, 1.82, 1.37], [8.81, 3.19, 3.46], [1.78, 7.03, 10.91], [6.18, 1.08, 9.58], [12.04, 6.04, 7.48], [6.25, 5.94, 11.72], [2.49, 12.2, 9.84], [9.43, 6.37, 1.03], [7.95, 10.06, 2.73], [7.11, 6.89, 7.08], [1.98, 4.51, 2.64], [10.44, 9.13, 10.2], [8.97, 3.19, 7.74], [5.43, 0.62, 3.31], [2.31, 3.34, 6.73], [9.43, 5.88, 3.34], [0.42, 0.03, 2.73], [3.05, 9.59, 4.78]], "Ti": [[0.8, 2.33, 1.5], [9.02, 2.0, 5.55], [8.56, 2.35, 10.09], [10.33, 4.84, 9.17], [1.3, 1.86, 10.94], [8.46, 0.44, 7.85], [7.04, 7.75, 1.5], [2.31, 9.71, 10.78], [6.53, 2.48, 7.26], [1.07, 5.13, 5.09], [4.33, 5.62, 1.35], [6.03, 7.76, 9.26], [10.61, 10.98, 2.75], [1.44, 4.74, 0.04], [10.96, 6.66, 5.15], [3.31, 8.41, 8.7], [4.57, 8.71, 2.79], [10.01, 8.4, 2.45], [8.69, 4.76, 11.53], [1.03, 4.27, 9.31]], "Zr": [[7.9, 7.94, 4.58], [11.06, 1.71, 8.95], [0.82, 9.33, 3.06], [8.15, 4.83, 5.63], [1.57, 11.86, 0.34], [2.48, 6.03, 7.41], [10.78, 10.59, 7.7], [0.25, 8.08, 9.09], [4.79, 7.76, 5.94], [9.09, 11.28, 5.19], [4.92, 10.87, 10.05], [12.27, 9.03, 0.13], [5.08, 4.99, 7.29], [11.56, 3.51, 6.61], [11.42, 3.36, 11.29], [3.73, 2.54, 1.99], [5.52, 10.91, 1.32], [1.15, 0.97, 7.68], [9.54, 7.42, 8.06], [2.68, 6.93, 3.77], [11.39, 6.32, 11.44], [10.74, 0.68, 0.4], [12.14, 6.23, 2.35], [4.19, 0.81, 11.87], [7.93, 10.14, 9.24], [3.05, 11.78, 3.17], [3.42, 11.25, 7.03], [1.27, 2.08, 4.44], [3.98, 5.66, 10.2], [4.54, 8.09, 12.02], [7.34, 5.03, 9.07], [1.01, 8.33, 6.13], [7.18, 4.54, 1.89], [3.8, 2.23, 8.89], [9.25, 10.24, 0.18], [6.03, 3.21, 11.37], [0.58, 11.32, 5.25], [8.45, 7.54, 11.1], [5.78, 10.62, 4.83], [4.06, 4.36, 4.52], [12.15, 11.32, 10.32], [7.36, 0.12, 11.76], [8.23, 0.55, 2.68], [10.44, 3.79, 1.5], [4.19, 1.44, 5.59]]}}, "density": {"method": "The volume that VASP's r²SCAN gave after the learned potential's quench.", "known_error": "Against 31 measured amorphous metals it was 3% high on average, and its root-mean-square error in a change was 9%.", "g_per_cm3": 5.72}, "resistivity": {"method": "Calculated by the Kubo–Greenwood formula, in r²SCAN without spin, by our plane-wave PAW DFT code, at 500 eV on a shifted 3×3×3 mesh. The formula's delta function is broadened to a half-width of 0.1 eV at 1/e of its height. The conductivity is averaged over the axes. The structure is VASP's relaxed one, with no thermal motion, so the temperature enters only by the Fermi function. Spin–orbit coupling, localisation beyond the cell, and a real sample's impurities, voids and surfaces are left out.", "known_error": "It narrowly missed our bar on 93 measured amorphous metals with under 40% of Mn, Fe and Co. It was about 10% low on average, and the root-mean-square error of the logarithm was 26% (32% among films), against 53% for one constant. By a split made afterwards, the 71 that are based on transition metals give 21% against 28%, with 83% of clearly different pairs in the right order, where our bar is 85%. All ten that measure over 300 µΩ cm came out at 0.4 to 0.7 of that. Only one of the 93 held nitrogen, and none was a boride or phosphide of an early transition metal.", "at_300_k_microohm_cm": 203.0, "at_other_broadenings_microohm_cm": {"0.05 eV": 209.0, "0.2 eV": 198.0, "0.4 eV": 185.0}, "notes_on_the_results": {"cautions": ["The ten checked alloys that were calculated at over 200 µΩ cm came out at 0.5 to 1.4 of their measured values, and mostly too low."]}}, "density_of_states": {"method": "Our sums over the same levels, in r²SCAN without spin, by our plane-wave PAW DFT code, each broadened by exp(−x²/s²) with s = 0.15 eV, and counting both spins.", "known_error": "It wasn't checked against measurements. A measured Sommerfeld coefficient is larger than the bare one, by the electrons' coupling to vibrations and spins.", "at_the_fermi_level_per_ev_and_atom": 0.8}, "run_times": ["r²SCAN ground state and Kubo–Greenwood sums in our DFT code (100 atoms): 199 s on 16 vCPUs (AMD EPYC)."]}